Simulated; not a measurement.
{"formula": "AmTl9Po6", "space_group": "I4/m", "property": "magnetic ground state among collinear orders", "method": {"name": "r²SCAN+rVV10", "program": "dft", "known_error": "On compounds of Ce, Yb and the actinides in our tests, it told rightly whether a magnet has a net moment or is an antiferromagnet in 29 of 41, and gave moments to 30 of 43 that have no magnetic order."}, "notes": ["The moments are spins alone, and a site's is that within a sphere whose radius is about 0.4 of its atom's shortest bond.", "A label such as Tl1 counts that element's sites, in the structure's order.", "The values with spin–orbit coupling rest on a further run, with no atom moved and the spins started along c. All the others leave it out.", "The polarisation is averaged over about 0.1 eV.", "Nearly all the compounds of Am and Po from which the hull is built are copies of like elements' compounds, so a missing competing phase is likelier than usual.", "A partly filled 5f shell has several states in r²SCAN, and a calculation can end in one that is up to 0.1 eV per atom above the lowest, with another gap and another ranking of the magnetic orders. In our tests, r²SCAN's volumes for metals with moments on americium ran from 4 to 15% too large. In our tests against measurement, r²SCAN bound trivalent americium too weakly, by about 0.8 eV for each Am atom, and tetravalent by 0.4. So it can make americium divalent where it really isn't.", "The moments on americium are the spins alone, without the orbital moment. In trivalent americium, the usual kind, the orbital moment cancels the spin, so americium may really have no moment.", "r²SCAN+rVV10 can give a metal moments that are too large, or that the real one lacks, and can choose the wrong order."], "caution": "Some of these results are doubtful; see the notes after them.", "values": {"magnetic_order": "ferromagnetic", "kind_of_order_is_decided_in_this_method": false, "net_moment_μB_per_formula_unit": 6.11, "magnetisation_T": 0.13, "site_moments_μB": {"Am": 6.42, "Tl1": -0.03, "Po1": -0.09, "Po2": -0.05}, "spin_polarisation_at_fermi_level_percent": 74, "with_spin_orbit": {"sizes_of_spin_moments_μB": {"Am": 6.26}, "net_spin_moment_μB_per_formula_unit": 6.25}, "without_it_on_the_same_k_points": {"sizes_of_spin_moments_μB": {"Am": 6.42}, "net_spin_moment_μB_per_formula_unit": 6.13}, "list_of_orders": [{"order": "parallel spins", "energy_meV_per_magnetic_atom": 0}, {"order": "spins opposed in half of the Am–Am pairs at 9.02 Å and half at 9.23 Å", "energy_meV_per_magnetic_atom": 0.6}, {"order": "spins opposed in none of the Am–Am pairs at 9.02 Å and all at 9.23 Å", "energy_meV_per_magnetic_atom": 3.2}, {"order": "spins opposed in all of the Am–Am pairs at 9.02 Å and half at 9.23 Å", "energy_meV_per_magnetic_atom": 6.7}]}, "structure": {"cell": {"a": 9.022, "c": 13.328}, "sites": [["Am", "2a", 0, 0, 0], ["Tl", "2b", 0, 0, 0.5], ["Tl", "16i", 0.1414, 0.3479, 0.339], ["Po", "4e", 0, 0, 0.2428], ["Po", "8h", 0.153, 0.3337, 0]], "relaxed_in": "r²SCAN+rVV10", "starting_structure": "a guess, made by putting other elements into another crystal's structure, with its cell estimated from like compounds, by learned potentials and a fit to DFT's volumes"}, "ground_state": {"method": "r²SCAN+rVV10", "program": "dft", "energy_above_hull_meV_per_atom": 0}, "notes_on_the_results": {"notes": ["By their coarse meshes of k-points, the list's energies can be several meV off.", "The magnetic order is undecided, since the lowest states are too close to rank with confidence. One of them has opposed spins and no net moment, and the values are for another.", "This is the lowest state found from four collinear starts. The list's distances and energies, per Am, are from rougher runs with fewer k-points, on the structure relaxed from parallel spins. With the two compared states relaxed and with the full k-points, the best other state lies 0.7 meV per Am higher.", "It isn't a half-metal: the minority spin has a gap of 0.42 eV, but the Fermi level lies 0.23 eV below it. DFT can miss strong correlation in the 5f bands of americium, so the real states at the Fermi level may be quite different.", "Spin–orbit coupling takes the ground state's density of states at the Fermi level from 0.37 to 0.53 per eV per atom. So large a change may come from a sharp peak, and is then unreliable."]}}